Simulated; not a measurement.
{"formula": "Ag2CrO2(PO4)", "space_group": "C2/m", "property": "Bader charges", "method": {"name": "r²SCAN+U (U = 1 eV on Cr), with Bader's analysis of the density", "program": "our DFT code", "known_error": "In our tests on over 100 crystals, our DFT code's and VASP's mean charges of an element differed by 0.01 e in the median, and by about 0.3 e at most, in perchlorates, where our DFT code's match a calculation with all the electrons."}, "notes": ["Sites are numbered by element in the order of the structure's list, and are given only where an element's atoms differ by 0.05 e or more.", "A Bader charge is not an oxidation state: in a salt it's usually smaller, and in an alloy it also counts how the atoms share the space.", "Our own script averages the atoms' charges, and gives any maximum of the density on a bond between two like atoms of a non-metal or metalloid to those atoms.", "The remaining notes are on the crystal's structure and ground state.", "r²SCAN+U can choose the wrong magnetic order, or give one to a crystal that really has none."], "caution": "The crystal's structure or ground state is in some doubt; see the notes after the results.", "structure": {"cell": {"a": 12.204, "b": 6.321, "c": 6.329, "beta": 91.32}, "sites": [["Ag", "8j", 0.1041, 0.2545, 0.1261], ["Cr", "4i", 0.1185, 0, 0.5791], ["P", "4i", 0.3458, 0, 0.3435], ["O", "4i", 0.0094, 0, 0.3038], ["O", "4i", 0.2123, 0, 0.7586], ["O", "4i", 0.2184, 0, 0.3237], ["O", "4i", 0.3937, 0, 0.1218], ["O", "8j", 0.116, 0.3044, 0.532]], "relaxed_in": "r²SCAN+U (U = 1 eV on Cr)", "starting_structure": "a calculated one from the Open Quantum Materials Database"}, "values": {"mean_charges_e": {"Ag": 0.75, "Cr": 2.17, "P": 3.88, "O": -1.26}, "charges_of_unlike_sites_e": {"O1": -1.0, "O2": -0.76, "O3": -1.44, "O4": -1.45, "O5": -1.45}, "mean_basin_volumes_Å3": {"Ag": 18.4, "Cr": 6.6, "P": 2.8, "O": 12.7}}, "ground_state": {"method": "r²SCAN+U", "program": "our DFT code", "energy_above_hull_meV_per_atom": 61, "magnetic_order": "ferromagnetic", "kind_of_order_is_decided_in_this_method": false}, "notes_on_the_results": {"notes": ["The remaining notes are on the crystal's structure and ground state.", "The magnetic order is undecided, since the lowest states are too close to rank with confidence.", "The gap depends on the order: in r²SCAN+U and on the same k-points, another state, with opposed spins and no net moment, has a gap that is 0.25 eV wider.", "In our tests on oxides of tetravalent or pentavalent Cr, so narrow a gap in r²SCAN with a U was typically a quarter of HSE06's. So it may be several times too narrow, though the only one that we could set against measurement was too wide."]}, "run_times": {"this_property": ["Our DFT code, r²SCAN+U single point with Bader charges (20 atoms, 180 k-points, spin-polarised): 44 s on 16 vCPUs (AMD EPYC)."]}}